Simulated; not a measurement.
{"formula": "CaLa3Sb4", "space_group": "Pm-3m", "property": "plasma frequency and Fermi velocity", "method": {"name": "r²SCAN+rVV10", "program": "The DFT code and BoltzTraP2 26.3.1", "known_error": "In our tests on 28 metals, its plasma frequencies missed the measured ones by 13% in the median and were mostly too high, most of all in the magnets Fe and FeSn, at 1.7 and 2.6 times the measured."}, "notes": ["BoltzTraP2 interpolated the bands from 85 irreducible k-points. The sums over the Fermi surface are at 300 K, without spin–orbit coupling. The plasma frequency is Drude's, unscreened. All electrons are taken to have one mean free path λ, which isn't calculated. Correlations that make electrons heavier are left out."], "structure": {"cell": {"a": 6.499}, "sites": [["Ca", "1a", 0, 0, 0], ["La", "3c", 0, 0.5, 0.5], ["Sb", "1b", 0.5, 0.5, 0.5], ["Sb", "3d", 0.5, 0, 0]], "relaxed_in": "r²SCAN+rVV10", "starting_structure": "a calculated one from the Alexandria database"}, "values": {"plasma_frequency_eV": 2.64, "rms_fermi_velocity_1e5_m_per_s": 3.83, "resistivity_times_mean_free_path_1e-16_ohm_m2": 28.4}, "ground_state": {"method": "r²SCAN+rVV10", "program": "dft", "energy_above_hull_meV_per_atom": 74, "magnetic_order": "none"}, "notes_on_the_results": {"notes": ["On their own k-mesh, these sums have 0.62 states per eV and atom at the Fermi level."]}, "run_times": {"this_property": ["r²SCAN+rVV10 single point with band energies, 2 runs (8 atoms, 256 k-points): 10 s (bands at 19 k-points) and 14 s (bands at 40 k-points) on 4 vCPUs.", "r²SCAN+rVV10 single point with band energies, 3 runs (8 atoms, 256 k-points): from 11 s (bands at 85 k-points) to 17 s (bands at 320 k-points) on 16 vCPUs, summing to 44 s.", "BoltzTraP2, band interpolation and Boltzmann transport, 3 runs (8 atoms, 9 bands): from 3 s (19 irreducible k-points) to 3 s (85 irreducible k-points) on 4 vCPUs (Intel Xeon), summing to 9 s.", "Together these used 14 vCPU-minutes."]}}